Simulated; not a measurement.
{"formula": "Hf2Ni2Ir", "space_group": "P4/mbm", "property": "plasma frequency and Fermi velocity", "method": {"name": "r²SCAN", "program": "The DFT code and BoltzTraP2 26.3.1", "known_error": "In our tests on 28 metals, its plasma frequencies missed the measured ones by 13% in the median and were mostly too high, most of all in the magnets Fe and FeSn, at 1.7 and 2.6 times the measured."}, "notes": ["BoltzTraP2 interpolated the bands from 2200 irreducible k-points. The sums over the Fermi surface are at 300 K, without spin–orbit coupling. The plasma frequency is Drude's, unscreened. All electrons are taken to have one mean free path λ, which isn't calculated. Correlations that make electrons heavier are left out."], "structure": {"cell": {"a": 6.856, "c": 3.217}, "sites": [["Hf", "4g", 0.1824, 0.6824, 0], ["Ni", "4h", 0.3797, 0.8797, 0.5], ["Ir", "2b", 0, 0, 0.5]], "relaxed_in": "r²SCAN", "starting_structure": "a calculated one from the Alexandria database"}, "values": {"plasma_frequency_eV": 3.75, "rms_fermi_velocity_1e5_m_per_s": 3.1, "resistivity_times_mean_free_path_1e-16_ohm_m2": 11.8, "lowest_plasma_frequency_eV": 3.52, "highest_plasma_frequency_eV": 4.18, "resistivity_times_mean_free_path_along_best_axis_1e-16_ohm_m2": 10.9, "resistivity_times_mean_free_path_along_worst_axis_1e-16_ohm_m2": 12.3}, "ground_state": {"method": "r²SCAN", "program": "dft", "energy_above_hull_meV_per_atom": 87, "magnetic_order": "none"}, "notes_on_the_results": {"notes": ["The plasma frequency is 3.52 eV in the ab plane and 4.18 along c, with a root mean square of 3.75. On their own k-mesh, these sums have 0.85 states per eV and atom at the Fermi level.", "The resistivity times λ is 12.3 × 10⁻¹⁶ Ω m² in the ab plane and 10.9 along c, with a harmonic mean of 11.8."]}, "run_times": {"this_property": ["r²SCAN single point with band energies (10 atoms, 300 k-points, bands at 64 k-points): 29 s on 4 vCPUs (Intel Xeon).", "r²SCAN single point with band energies, 10 runs (10 atoms, 300 k-points): from 13 s (bands at 147 k-points) to 45 s (bands at 320 k-points) on 16 vCPUs, summing to 4.7 min.", "BoltzTraP2, band interpolation and Boltzmann transport, 5 runs (10 atoms, 8 bands): from 4 s (147 irreducible k-points) to 48 s (2,200 irreducible k-points) on 4 vCPUs (AMD EPYC), summing to 71 s.", "Together these used 81 vCPU-minutes."]}}